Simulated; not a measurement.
{"material": "amorphous Hf₆₁Nb₃₉ oxide", "nominal_atomic_percent": {"Hf": 19.09, "Nb": 12.21, "O": 68.7}, "how_its_cells_were_made": "The learned potential PET-MAD-S 1.6 cooled 6 melts of about 99 atoms (starting temperature 3900 to 4500 K) at 85 to 99 K/ps, with its pressure corrected to DFT's, to 45% of their starting temperature, and then to 300 K in a few ps. VASP, in r²SCAN+rVV10 without spin, then relaxed each glass's atoms and volume at 0 K. Springs kept the hot anions from pairing. So fast a quench leaves more disorder than a real glass has, and the composition may really crystallise or unmix.", "cell": "Number 1 of 6. One cell's values scatter about the glass's.", "atoms_in_the_cell": {"Hf": 19, "Nb": 12, "O": 68}, "structure": {"method": "A learned potential's quench, last relaxed in r²SCAN+rVV10 by our DFT code.", "cubic_cell_side_angstrom": 11.095, "positions_angstrom": {"Hf": [[10.58, 6.72, 4.56], [9.71, 2.55, 0.62], [10.01, 0.09, 7.16], [0.38, 2.38, 4.14], [1.54, 4.67, 10.59], [10.35, 5.92, 7.96], [7.05, 10.1, 7.65], [1.02, 2.59, 7.53], [7.17, 2.17, 9.08], [4.18, 6.31, 0.81], [5.52, 5.93, 3.84], [4.15, 0.29, 8.14], [7.73, 4.71, 6.15], [4.15, 3.75, 9.26], [3.01, 8.12, 3.9], [4.73, 8.4, 9.42], [4.29, 6.13, 6.91], [4.32, 1.04, 0.13], [1.86, 11.08, 5.46]], "Nb": [[1.57, 8.51, 7.33], [2.34, 9.36, 1.18], [3.57, 3.57, 2.16], [7.7, 8.82, 4.6], [1.13, 0.13, 10.2], [7.37, 1.63, 5.85], [8.87, 4.29, 3.09], [6.89, 5.95, 9.53], [5.01, 0.17, 3.43], [2.07, 4.79, 4.82], [7.27, 0.08, 0.44], [8.76, 8.52, 9.83]], "O": [[1.2, 0.64, 3.76], [4.53, 10.37, 10.02], [6.22, 1.48, 4.39], [7.23, 4.72, 3.97], [5.69, 7.01, 10.8], [1.47, 8.45, 2.5], [2.37, 5.51, 6.45], [4.95, 1.87, 9.14], [4.35, 4.24, 7.45], [0.39, 9.93, 6.44], [4.24, 7.08, 5.11], [8.48, 1.32, 7.65], [3.2, 7.65, 8.03], [6.43, 10.07, 3.81], [6.92, 3.13, 7.13], [7.21, 0.13, 9.52], [1.69, 9.73, 8.69], [1.97, 3.21, 3.08], [2.59, 0.95, 7.06], [0.84, 9.55, 0.01], [3.63, 9.77, 2.79], [0.13, 4.56, 4.49], [1.81, 3.04, 5.67], [4.34, 1.74, 2.3], [8.62, 9.66, 0.2], [6.23, 4.21, 9.75], [8.2, 5.54, 8.12], [5.96, 0.69, 7.06], [2.09, 3.44, 9.03], [0.17, 0.92, 8.55], [9.54, 8.46, 4.41], [1.55, 6.65, 4.21], [5.65, 10.8, 1.38], [6.93, 8.62, 9.18], [5.0, 9.57, 7.73], [0.62, 5.82, 9.39], [11.08, 1.11, 0.11], [3.54, 5.47, 10.1], [6.31, 1.73, 0.03], [8.32, 4.02, 1.42], [0.07, 3.84, 0.42], [6.02, 5.63, 5.88], [4.28, 7.16, 2.63], [3.54, 2.99, 0.25], [10.22, 7.74, 9.04], [8.26, 10.9, 5.76], [5.6, 6.7, 8.33], [0.32, 7.19, 6.71], [10.03, 2.69, 2.81], [9.62, 5.97, 2.97], [2.53, 9.09, 5.69], [3.37, 8.15, 0.08], [8.55, 2.99, 5.13], [3.85, 4.56, 4.03], [2.74, 0.97, 9.66], [2.55, 5.14, 1.35], [7.21, 8.52, 6.33], [6.93, 7.4, 3.74], [10.77, 3.98, 7.56], [3.86, 0.17, 4.83], [5.13, 4.82, 1.91], [11.07, 1.4, 5.95], [8.28, 6.74, 10.52], [9.35, 5.88, 5.89], [9.03, 9.79, 8.25], [2.52, 0.13, 0.82], [8.75, 2.74, 10.03], [8.48, 0.98, 1.4]]}}, "density": {"method": "The volume that VASP's r²SCAN+rVV10 gave after the learned potential's quench.", "known_error": "It was 4% from the measured density (root mean square) in 45 oxide glasses and dense films.", "g_per_cm3": 6.8}, "thermal_conductivity": {"method": "Calculated by the harmonic theory of Allen and Feldman, in r²SCAN+rVV10 without spin, by our plane-wave PAW DFT code. That relaxed the cell's atoms again at its volume, to 0.003 eV/Å, and found its force constants by perturbation theory, at 500 eV and Γ. They were interpolated to 4×4×4 wavevectors, with the long-ranged forces of the Born charges. A mode's diffusivity sums its couplings to the others by the heat flux, and we gave that sum's delta function a Gaussian's standard deviation of 1.1 meV, which is four spacings of the lower half of the modes. The modes have Bose–Einstein statistics, and the structure is frozen at every temperature. Anharmonicity, the long free paths of sound waves, any electrons' heat and a film's interfaces are left out.", "known_error": "It usually reads low, and it failed its check on films. For about 55 bulk oxide glasses at room temperature, it gave a median 0.8 of the measured value, and 0.65 to 1.1 for eight in ten. About a quarter of those were measured as diffusivities, which we multiplied by our own heat capacities. For 19 oxide and nitride films the median was 0.8 too, but that range was 0.5 to 1.6, and it predicted the changes between one laboratory's films no better than assuming none. In–Zn and In–Ga–Zn oxides read 0.45 to 0.75, and no oxide of Hf or Zr could be checked. Other temperatures are nearly unchecked, and the cold values can be much lower still, as Si₃N₄'s was at 100 K.", "cautions": ["Some of these results are doubtful; see the notes after them."], "at_300_k_w_per_m_k": 0.705, "along_x_y_and_z_at_300_k_w_per_m_k": [0.715, 0.722, 0.679], "by_temperature_w_per_m_k": {"100 K": 0.352, "150 K": 0.482, "200 K": 0.579, "250 K": 0.652, "300 K": 0.705, "400 K": 0.774, "500 K": 0.814, "600 K": 0.838}, "notes_on_the_results": {"cautions": ["In this cell, some interpolated modes away from Γ are imaginary, and are left out."]}}, "dielectric_response": {"method": "Perturbation theory in r²SCAN+rVV10 by our DFT code, on a shifted 2×2×2 mesh, with the ions' part from the harmonic modes at Γ. One soft mode can dominate that part in a cell.", "known_error": "These weren't themselves checked against measurements. In 356 oxide cells both constants were a median 2% above those of a method in VASP, whose static constant erred by about 25% against measured oxides. That one was 1.6 to 1.8 times too high for five of nine films with much La or Zr, and only 0.4 to 0.6 of the four highest measured constants, those of Nb₂O₅, SrTa₂O₆, LaLuO₃ and a bismuth borate.", "electronic_dielectric_constant": 4.24, "static_dielectric_constant": 19.1, "mean_born_charges_e": {"Hf": 5.1, "Nb": 5.71, "O": -2.43}}, "run_times": ["r²SCAN+rVV10 relaxation, perturbation theory with a field and Allen–Feldman sums in our DFT code (99 atoms): 726 s on 16 vCPUs (AMD EPYC)."]}